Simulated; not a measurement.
{"formula": "Sr3Ga4O9", "space_group": "P-1", "property": "Raman spectrum", "method": {"name": "harmonic modes at Γ, from force constants, Born charges and Raman tensors by perturbation theory in r²SCAN, with Placzek's formula for a powder's areas at 532 nm and 300 K, off resonance", "program": "The DFT code, with our own scripts for the modes, their symmetries and their areas", "known_error": "In our tests on 40 insulators, half of 110 measured Raman lines were met within 1.4%, and nine in ten within 7%; the line of largest area was the one that is measured strongest in 8 of 10 crystals (whose spectra we took from memory), and no efficiency was set against a measured one."}, "notes": ["Strongest means of largest area. Widths aren't calculated, and a narrow line may stand taller.", "Only a few kinds of bond are examined in naming a mode's motion, so it may also stretch others.", "The remaining notes are on the crystal's structure and ground state.", "The gap in r²SCAN is typically 20 to 30% too narrow, by our tests."], "caution": "Some of these results are doubtful; see the notes after them.", "values": {"lines_allowed_by_symmetry": 48, "strongest_line_cm-1": 649, "strongest_line_percent_of_area": 7, "strongest_line_efficiency_1e-9_per_cm_per_sr": 15, "total_efficiency_1e-9_per_cm_per_sr": 220, "lines": [{"frequency_cm-1": 62, "symmetry": "Ag", "area_percent_of_strongest": 54, "kinetic_energy_and_motion": "Sr 49%, Ga 30%, O 21%"}, {"frequency_cm-1": 74, "symmetry": "Ag", "area_percent_of_strongest": 74, "kinetic_energy_and_motion": "Sr 45%, O 34%, Ga 21%"}, {"frequency_cm-1": 78, "symmetry": "Ag", "area_percent_of_strongest": 21, "kinetic_energy_and_motion": "Sr 61%, Ga 23%, O 16%"}, {"frequency_cm-1": 85, "symmetry": "Ag", "area_percent_of_strongest": 16, "kinetic_energy_and_motion": "Sr 45%, Ga 32%, O 23%"}, {"frequency_cm-1": 90, "symmetry": "Ag", "area_percent_of_strongest": 8, "kinetic_energy_and_motion": "Sr 43%, Ga 32%, O 25%"}, {"frequency_cm-1": 105, "symmetry": "Ag", "area_percent_of_strongest": 8, "kinetic_energy_and_motion": "Sr 55%, Ga 28%, O 17%"}, {"frequency_cm-1": 112, "symmetry": "Ag", "area_percent_of_strongest": 14, "kinetic_energy_and_motion": "Sr 52%, Ga 26%, O 22%"}, {"frequency_cm-1": 119, "symmetry": "Ag", "area_percent_of_strongest": 6, "kinetic_energy_and_motion": "Sr 65%, Ga 27%"}, {"frequency_cm-1": 123, "symmetry": "Ag", "area_percent_of_strongest": 21, "kinetic_energy_and_motion": "Sr 54%, Ga 32%"}, {"frequency_cm-1": 125, "symmetry": "Ag", "area_percent_of_strongest": 34, "kinetic_energy_and_motion": "Sr 49%, Ga 34%, O 17%"}, {"frequency_cm-1": 130, "symmetry": "Ag", "area_percent_of_strongest": 17, "kinetic_energy_and_motion": "Ga 52%, Sr 36%"}, {"frequency_cm-1": 138, "symmetry": "Ag", "area_percent_of_strongest": 27, "kinetic_energy_and_motion": "Sr 65%, Ga 24%"}, {"frequency_cm-1": 146, "symmetry": "Ag", "area_percent_of_strongest": 12, "kinetic_energy_and_motion": "Ga 66%, Sr 17%, O 16%"}, {"frequency_cm-1": 154, "symmetry": "Ag", "area_percent_of_strongest": 21, "kinetic_energy_and_motion": "Sr 37%, Ga 32%, O 31%"}, {"frequency_cm-1": 174, "symmetry": "Ag", "area_percent_of_strongest": 30, "kinetic_energy_and_motion": "O 37%, Sr 34%, Ga 30%"}, {"frequency_cm-1": 175, "symmetry": "Ag", "area_percent_of_strongest": 29, "kinetic_energy_and_motion": "O 45%, Ga 32%, Sr 24%"}, {"frequency_cm-1": 187, "symmetry": "Ag", "area_percent_of_strongest": 7, "kinetic_energy_and_motion": "O 44%, Ga 35%, Sr 21%"}, {"frequency_cm-1": 195, "symmetry": "Ag", "area_percent_of_strongest": 3, "kinetic_energy_and_motion": "Ga 43%, O 36%, Sr 21%"}, {"frequency_cm-1": 197, "symmetry": "Ag", "area_percent_of_strongest": 21, "kinetic_energy_and_motion": "Ga 49%, O 26%, Sr 25%"}, {"frequency_cm-1": 218, "symmetry": "Ag", "area_percent_of_strongest": 20, "kinetic_energy_and_motion": "O 45%, Ga 43%"}, {"frequency_cm-1": 225, "symmetry": "Ag", "area_percent_of_strongest": 12, "kinetic_energy_and_motion": "Ga 44%, O 29%, Sr 27%"}, {"frequency_cm-1": 238, "symmetry": "Ag", "area_percent_of_strongest": 17, "kinetic_energy_and_motion": "O 66%, Ga 27%"}, {"frequency_cm-1": 251, "symmetry": "Ag", "area_percent_of_strongest": 45, "kinetic_energy_and_motion": "O 63%, Ga 32%"}, {"frequency_cm-1": 258, "symmetry": "Ag", "area_percent_of_strongest": 34, "kinetic_energy_and_motion": "O 45%, Ga 35%, Sr 19%"}, {"frequency_cm-1": 270, "symmetry": "Ag", "area_percent_of_strongest": 24, "kinetic_energy_and_motion": "O 71%, Ga 19%"}, {"frequency_cm-1": 281, "symmetry": "Ag", "area_percent_of_strongest": 32, "kinetic_energy_and_motion": "O 49%, Ga 45%"}, {"frequency_cm-1": 297, "symmetry": "Ag", "area_percent_of_strongest": 30, "kinetic_energy_and_motion": "O 87%"}, {"frequency_cm-1": 314, "symmetry": "Ag", "area_percent_of_strongest": 32, "kinetic_energy_and_motion": "O 80%, Ga 18%"}, {"frequency_cm-1": 333, "symmetry": "Ag", "area_percent_of_strongest": 58, "kinetic_energy_and_motion": "O 85%"}, {"frequency_cm-1": 338, "symmetry": "Ag", "area_percent_of_strongest": 19, "kinetic_energy_and_motion": "O 70%, Ga 27%"}, {"frequency_cm-1": 381, "symmetry": "Ag", "area_percent_of_strongest": 33, "kinetic_energy_and_motion": "O 86%"}, {"frequency_cm-1": 398, "symmetry": "Ag", "area_percent_of_strongest": 8, "kinetic_energy_and_motion": "O 84%"}, {"frequency_cm-1": 453, "symmetry": "Ag", "area_percent_of_strongest": 33, "kinetic_energy_and_motion": "O 80%, Ga 20%; stretches Ga–O"}, {"frequency_cm-1": 469, "symmetry": "Ag", "area_percent_of_strongest": 68, "kinetic_energy_and_motion": "O 81%, Ga 19%"}, {"frequency_cm-1": 509, "symmetry": "Ag", "area_percent_of_strongest": 9, "kinetic_energy_and_motion": "O 80%, Ga 20%; stretches Ga–O"}, {"frequency_cm-1": 514, "symmetry": "Ag", "area_percent_of_strongest": 81, "kinetic_energy_and_motion": "O 83%, Ga 17%; stretches Ga–O"}, {"frequency_cm-1": 533, "symmetry": "Ag", "area_percent_of_strongest": 93, "kinetic_energy_and_motion": "O 84%, Ga 15%; stretches Ga–O"}, {"frequency_cm-1": 545, "symmetry": "Ag", "area_percent_of_strongest": 33, "kinetic_energy_and_motion": "O 85%; stretches Ga–O"}, {"frequency_cm-1": 562, "symmetry": "Ag", "area_percent_of_strongest": 41, "kinetic_energy_and_motion": "O 84%, Ga 16%; stretches Ga–O"}, {"frequency_cm-1": 599, "symmetry": "Ag", "area_percent_of_strongest": 22, "kinetic_energy_and_motion": "O 90%; stretches Ga–O"}, {"frequency_cm-1": 627, "symmetry": "Ag", "area_percent_of_strongest": 46, "kinetic_energy_and_motion": "O 88%; stretches Ga–O"}, {"frequency_cm-1": 633, "symmetry": "Ag", "area_percent_of_strongest": 15, "kinetic_energy_and_motion": "O 87%; stretches Ga–O"}, {"frequency_cm-1": 649, "symmetry": "Ag", "area_percent_of_strongest": 100, "kinetic_energy_and_motion": "O 88%; stretches Ga–O"}, {"frequency_cm-1": 658, "symmetry": "Ag", "area_percent_of_strongest": 24, "kinetic_energy_and_motion": "O 88%; stretches Ga–O"}, {"frequency_cm-1": 673, "symmetry": "Ag", "area_percent_of_strongest": 83, "kinetic_energy_and_motion": "O 89%; stretches Ga–O"}, {"frequency_cm-1": 712, "symmetry": "Ag", "area_percent_of_strongest": 4, "kinetic_energy_and_motion": "O 91%; stretches Ga–O"}, {"frequency_cm-1": 751, "symmetry": "Ag", "area_percent_of_strongest": 4, "kinetic_energy_and_motion": "O 94%; stretches Ga–O"}, {"frequency_cm-1": 755, "symmetry": "Ag", "area_percent_of_strongest": 4, "kinetic_energy_and_motion": "O 95%; stretches Ga–O"}], "optical_modes_by_where_symmetry_allows_them": {"Raman": "48Ag", "infrared": "45Au"}, "mean_electronic_permittivity": 3.12}, "structure": {"cell": {"a": 6.752, "b": 8.037, "c": 9.721, "alpha": 85.1, "beta": 72.56, "gamma": 74.36}, "sites": [["Sr", "2i", 0.0587, 0.0521, 0.1889], ["Sr", "2i", 0.1855, 0.5684, 0.177], ["Sr", "2i", 0.3132, 0.2148, 0.4605], ["Ga", "2i", 0.2511, 0.7496, 0.4434], ["Ga", "2i", 0.3355, 0.5515, 0.7336], ["Ga", "2i", 0.3906, 0.1709, 0.8006], ["Ga", "2i", 0.4388, 0.8055, 0.919], ["O", "2i", 0.0195, 0.8168, 0.3761], ["O", "2i", 0.206, 0.3734, 0.7632], ["O", "2i", 0.2171, 0.7409, 0.6383], ["O", "2i", 0.2425, 0.0155, 0.8984], ["O", "2i", 0.292, 0.2423, 0.2027], ["O", "2i", 0.3016, 0.6359, 0.9123], ["O", "2i", 0.377, 0.5223, 0.371], ["O", "2i", 0.4104, 0.801, 0.1143], ["O", "2i", 0.4368, 0.8973, 0.3849]], "relaxed_in": "r²SCAN", "starting_structure": "a calculated one from the Materials Project"}, "ground_state": {"method": "r²SCAN", "program": "dft", "energy_above_hull_meV_per_atom": 0, "magnetic_order": "none"}, "notes_on_the_results": {"notes": ["The line at 533 cm⁻¹ is 93% as strong as the strongest, so a small error could make them change places.", "In the vibration at 649 cm⁻¹, with the largest move of an atom taken as 0.1 Å, the first-order changes of length include −0.05 to +0.12 Å for Ga–O (1.81 to 1.89 Å long, and changing most at 1.81) and −0.05 to +0.01 Å for Sr–O (2.39 to 2.73 Å long, and changing most at 2.51).", "For the three strongest lines, the sites with at least 15% of the kinetic energy are: O5 (45%) in the Ag line at 649 cm⁻¹; O3 (34%) and O4 (28%) in the Ag line at 533 cm⁻¹; O1 (48%) and O7 (17%) in the Ag line at 673 cm⁻¹. An element's sites are numbered in the structure's order.", "A separate calculation of its harmonic spectrum, by frozen waves, found no imaginary mode at its own wavevectors."]}, "run_times": {"this_property": ["r²SCAN DFPT Γ-point phonons, permittivity and Born charges with their ground state (32 atoms, 24 k-points, further k-points of its own for the field's response): 2.4 min on 16 vCPUs (AMD EPYC).", "r²SCAN DFPT Raman tensors and χ⁽²⁾ with their ground state (32 atoms, 12 k-points, 36-point k-mesh for the density and further k-points of its own for the field's response): 4.2 min on 16 vCPUs (AMD EPYC).", "Together these used 1.8 vCPU-hours."]}}